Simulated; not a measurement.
{"material": "HfB2", "space_group": "P6/mmm (191)", "method": "Plane-wave PAW DFT in our DFT code, on a perfect, fully ordered crystal, which may really be disordered, or stable only at another pressure or temperature. The main method, r²SCAN, relaxed it at 0 K within its space group, and searched its primitive cell for a lower electronic or magnetic state. Its Fermi surface is in r²SCAN, PBEsol, LAK (the meta-GGA of Lebeda, Aschebrock and Kümmel), HSE06 and r²SCAN with spin–orbit coupling, all from that structure and any moments, with no further search. Spin–orbit coupling is left out unless it's named. The interpolated bands were cut into sheets at a row of energies, for a thermal mean at 295 K, and Chambers's formula was summed over the electrons' semiclassical orbits on them, without magnetic breakdown. Except in any section on phonons, the scattering isn't calculated. Every state is assumed to have either the same mean free path λ or the same relaxation time, whose size then cancels from the weak-field Hall coefficient.", "definitions": "The Hall tensor R is that of E = (R B) × J, and is negative for electrons. Its mean is a third of its trace. The Hall density is 1/|eR|, from that mean, and counts the carriers only for a single round pocket. ρλ is the resistivity times an equal path, and its mean is that of the mean conductivity. The Hall mobility is the size of the mean R over the mean resistivity, so in an anisotropic metal it mixes directions. It's left out where the anisotropy is extreme, or puts it above the mobility for every choice of axes. The ballistic conductance is per area of the named plane. x lies along a, y in the plane of a and b, and z at right angles to both.", "tests": "Our tests, as shares of a Hall tensor's largest component (or of 0.5e-10 m³/C, if that is more), for assumed scattering: in the main method, finer meshes and sheets moved about 4,000 metals' tensors at 0 K by a median 0.3%, about one in 100 by over 10%, and the worst by 56%. Our own sum over the triangles stands in for the orbits where the usual sheets failed, where ρλ differs over tenfold between directions, or where the tensors at 0 and 295 K lie very far apart. In PBEsol, VASP with BoltzTraP2 repeated 131 cells of up to 8 atoms within a median 2.5% for equal paths and 5% for equal times, though a tenth were over about 20% off, and the worst 73%. The finer settings moved the mean transverse magnetoresistance at 100 T nm by a median 0.3% of itself and up to 20%, where it's over 0.001%. HSE06's k-mesh is twice as coarse as the others', and neither it nor the phonons' meshes were tested.", "lab_check": "Our Hall coefficients missed their lab check, which was fixed beforehand for equal paths. In 15 nonmagnetic compounds at room temperature, two of them silicides and none an aluminide, the main method's differed from the measured ones by a median 59%, with one sign wrong, and 5 of 14 elements' signs were wrong too. For equal times the compounds' differed by 57%, with no sign wrong. With the phonons' own scattering they differed by 39%, with no sign wrong, in the 14 that gave a value. Most of the measurements are of films or were read off figures, and three doubtful ones were left out. Other studies of three of our worst misses, which we looked for only afterwards, differ from those used by up to tenfold and lie nearer to ours, so these figures may overstate our errors up to twofold.", "series": ["Crystals in P6/mmm with 2 B and 1 X in the primitive cell: Hall coefficients"], "with_the_phonons'_scattering": {"method": "The linearised Boltzmann equation was solved at 295 K, at each functional's own 0 K lattice and without spin–orbit coupling, with harmonic phonons and their couplings from density-functional perturbation theory. It leaves out thermal expansion, anharmonicity, defects and all other scattering. The mean free path is ρλ over the resistivity, averaged over three axes.", "by_method": {"r²SCAN": {"Hall_coefficient_1e-10_m3_C": {"field along a": -20.6, "field along c": -11.4, "mean": -17.5}, "resistivity_uohm_cm": {"along a": 4.52, "along c": 5.52, "mean": 4.81}, "mean_free_path_nm": 45.2, "Hall_mobility_cm2_V_s": 360.0, "cell_lengths_A": [3.136, 3.136, 3.48]}, "PBEsol": {"Hall_coefficient_1e-10_m3_C": {"field along a": -21.6, "field along c": -12.1, "mean": -18.4}, "resistivity_uohm_cm": {"along a": 4.28, "along c": 5.35, "mean": 4.58}, "mean_free_path_nm": 47.8, "Hall_mobility_cm2_V_s": 400.0, "cell_lengths_A": [3.128, 3.128, 3.447]}, "RPBE": {"Hall_coefficient_1e-10_m3_C": {"field along a": -21.1, "field along c": -11.8, "mean": -18.0}, "resistivity_uohm_cm": {"along a": 4.82, "along c": 5.94, "mean": 5.14}, "mean_free_path_nm": 43.1, "Hall_mobility_cm2_V_s": 350.0, "cell_lengths_A": [3.163, 3.163, 3.509]}}, "the_resistivity's_lab_check": "This method missed its lab check. At room temperature the main method differed from the measured phonon-limited resistivities of 10 compounds by a factor of 1.6 on average (7 too low). Studies of one compound can differ by 70%. It differed from 16 less certain values, most of which include defects' resistance, by a factor of 1.9 on average (15 too low)."}, "Hall_coefficient_at_295_K_for_assumed_scattering_1e-10_m3_C": {"r²SCAN": {"equal_mean_free_paths": {"field along a": -17.0, "field along c": -10.1, "mean": -14.7}, "equal_relaxation_times": {"field along a": -20.1, "field along c": -11.7, "mean": -17.3}}, "PBEsol": {"equal_mean_free_paths": {"field along a": -17.6, "field along c": -10.7, "mean": -15.3}, "equal_relaxation_times": {"field along a": -21.1, "field along c": -12.5, "mean": -18.2}}, "LAK": {"equal_mean_free_paths": {"field along a": -15.7, "field along c": -9.27, "mean": -13.6}, "equal_relaxation_times": {"field along a": -18.3, "field along c": -10.5, "mean": -15.7}}, "HSE06": {"equal_mean_free_paths": {"field along a": -16.0, "field along c": -9.62, "mean": -13.9}, "equal_relaxation_times": {"field along a": -18.6, "field along c": -10.8, "mean": -16.0}}, "r²SCAN with spin–orbit coupling": {"equal_mean_free_paths": {"field along a": -18.4, "field along c": -10.8, "mean": -15.9}, "equal_relaxation_times": {"field along a": -22.3, "field along c": -12.9, "mean": -19.1}}}, "its_mean_for_equal_paths": {"sign": "All 5 methods with a value have it negative, though they share that assumption.", "range_across_methods_1e-10_m3_C": 2.3, "as_percent_of_their_mean_size": 16.0}, "from_that_mean": {"r²SCAN": {"sign": "as of electrons", "Hall_density_1e22_per_cm3": 0.425, "Hall_density_per_atom": 0.042, "Hall_mobility_for_each_nm_of_path_cm2_V_s": 6.74}, "PBEsol": {"sign": "as of electrons", "Hall_density_1e22_per_cm3": 0.408, "Hall_density_per_atom": 0.0403, "Hall_mobility_for_each_nm_of_path_cm2_V_s": 6.93}, "LAK": {"sign": "as of electrons", "Hall_density_1e22_per_cm3": 0.461, "Hall_density_per_atom": 0.0455, "Hall_mobility_for_each_nm_of_path_cm2_V_s": 6.39}, "HSE06": {"sign": "as of electrons", "Hall_density_1e22_per_cm3": 0.449, "Hall_density_per_atom": 0.0443, "Hall_mobility_for_each_nm_of_path_cm2_V_s": 6.5}, "r²SCAN with spin–orbit coupling": {"sign": "as of electrons", "Hall_density_1e22_per_cm3": 0.393, "Hall_density_per_atom": 0.0388, "Hall_mobility_for_each_nm_of_path_cm2_V_s": 7.02}}, "by_band_in_r²SCAN_for_equal_paths": {"about": "The bands near the Fermi level, upwards in energy, but for those with next to no part. Two that a screw axis sticks together on a face of the zone count as one.", "bands": [{"percent_of_the_conductivity": 26.6, "part_of_the_mean_Hall_coefficient_1e-10_m3_C": 3.44}, {"percent_of_the_conductivity": 73.4, "part_of_the_mean_Hall_coefficient_1e-10_m3_C": -18.1}]}, "magnetoresistance": {"about": "The rise of the resistivity in a field, in % and to no finer than 0.001, for equal paths. It depends only on the field times the path. A mean is over fields and currents along x, y and z. These values have no lab check.", "transverse_mean": {"r²SCAN": {"100 T nm": 1.8, "1000 T nm": 74.0}, "PBEsol": {"100 T nm": 1.8, "1000 T nm": 75.0}, "LAK": {"100 T nm": 1.7, "1000 T nm": 70.0}, "HSE06": {"100 T nm": 1.7, "1000 T nm": 72.0}, "r²SCAN with spin–orbit coupling": {"100 T nm": 1.6, "1000 T nm": 74.0}}, "longitudinal_mean": {"r²SCAN": {"100 T nm": 1.5, "1000 T nm": 43.0}, "PBEsol": {"100 T nm": 1.5, "1000 T nm": 44.0}, "LAK": {"100 T nm": 1.4, "1000 T nm": 42.0}, "HSE06": {"100 T nm": 1.4, "1000 T nm": 42.0}, "r²SCAN with spin–orbit coupling": {"100 T nm": 1.3, "1000 T nm": 41.0}}, "in_r²SCAN_at_100_T_nm": {"field along x": {"current along x": 1.4, "current along y": 1.9, "current along z": 1.7}, "field along y": {"current along x": 1.9, "current along y": 1.4, "current along z": 1.7}, "field along z": {"current along x": 1.8, "current along y": 1.8, "current along z": 1.7}}}, "Fermi_surface": {"r²SCAN": {"rho_lambda_1e-16_ohm_m2": {"along a": 21.1, "along c": 23.3, "mean": 21.8}, "mean_speed_1e5_m_s": 10.3, "ballistic_conductance_1e15_S_m2": {"(0001)": 0.322, "(10-10)": 0.348, "(11-20)": 0.349, "(10-11)": 0.346}}, "PBEsol": {"rho_lambda_1e-16_ohm_m2": {"along a": 21.3, "along c": 23.8, "mean": 22.1}, "mean_speed_1e5_m_s": 9.82, "ballistic_conductance_1e15_S_m2": {"(0001)": 0.316, "(10-10)": 0.345, "(11-20)": 0.346, "(10-11)": 0.342}}, "LAK": {"rho_lambda_1e-16_ohm_m2": {"along a": 20.6, "along c": 22.4, "mean": 21.2}, "mean_speed_1e5_m_s": 10.6, "ballistic_conductance_1e15_S_m2": {"(0001)": 0.333, "(10-10)": 0.356, "(11-20)": 0.358, "(10-11)": 0.356}}, "HSE06": {"rho_lambda_1e-16_ohm_m2": {"along a": 20.8, "along c": 22.6, "mean": 21.4}, "mean_speed_1e5_m_s": 11.4, "ballistic_conductance_1e15_S_m2": {"(0001)": 0.332, "(10-10)": 0.353, "(11-20)": 0.355, "(10-11)": 0.353}}, "r²SCAN with spin–orbit coupling": {"rho_lambda_1e-16_ohm_m2": {"along a": 21.9, "along c": 24.2, "mean": 22.6}, "mean_speed_1e5_m_s": 9.94, "ballistic_conductance_1e15_S_m2": {"(0001)": 0.309, "(10-10)": 0.335, "(11-20)": 0.336, "(10-11)": 0.333}}}, "at_0_K": {"Hall_coefficient_1e-10_m3_C": {"r²SCAN": {"equal_mean_free_paths": {"field along a": -16.9, "field along c": -10.0, "mean": -14.6}, "equal_relaxation_times": {"field along a": -20.1, "field along c": -11.7, "mean": -17.3}}}, "largest_change_of_a_component_with_finer_meshes_and_sheets_in_r²SCAN": {"equal_mean_free_paths": {"1e-10_m3_C": 0.014, "percent_of_the_largest_component": 0.1}, "equal_relaxation_times": {"1e-10_m3_C": 0.017, "percent_of_the_largest_component": 0.1}}}, "copper_calculated_likewise": {"Hall_coefficient_at_295_K_1e-10_m3_C": {"with_the_phonons'_scattering": {"r²SCAN": -0.399, "PBEsol": -0.389, "RPBE": -0.477}, "equal_mean_free_paths": {"r²SCAN": -0.357, "PBEsol": -0.358, "LAK": -0.35, "HSE06": -0.375}, "equal_relaxation_times": {"r²SCAN": -0.452, "PBEsol": -0.453, "LAK": -0.444, "HSE06": -0.472}}, "transverse_magnetoresistance_at_100_T_nm_percent": {"r²SCAN": 0.027, "PBEsol": 0.027, "LAK": 0.027, "HSE06": 0.028}}, "structure_in_r²SCAN": {"conventional_cell": {"lengths_A": [3.1364, 3.1364, 3.4796], "angles_deg": [90.0, 90.0, 120.0]}, "primitive_vectors_A": [[3.1364, 0.0, 0.0], [-1.5682, 2.7162, 0.0], [0.0, 0.0, 3.4796]], "fractional_sites": [["Hf", 0.0, 0.0, 0.0], ["B", 0.3333, 0.6667, 0.5], ["B", 0.6667, 0.3333, 0.5]]}, "run_times": ["r²SCAN relaxation of the crystal, with a search for lower electronic states, in our DFT code (3 atoms): 34 s on 32 vCPUs (AMD EPYC 9755).", "r²SCAN Fermi sheets at 295 K, with their orbits in a magnetic field, in our DFT code (3 atoms): 285 s on 16 vCPUs (Intel Xeon).", "r²SCAN Fermi sheets at 0 K, with their orbits in a magnetic field, in our DFT code, 2 runs (3 atoms): 13 to 78 s each on 16 vCPUs (Intel Xeon).", "PBEsol Fermi sheets at 295 K, with their orbits in a magnetic field, in our DFT code (3 atoms): 97 s on 16 vCPUs (Intel Xeon).", "LAK Fermi sheets at 295 K, with their orbits in a magnetic field, in our DFT code (3 atoms): 76 s on 16 vCPUs (Intel Xeon).", "HSE06 Fermi sheets at 295 K, with their orbits in a magnetic field, in our DFT code (3 atoms): 183 s on 16 vCPUs (AMD EPYC 9755).", "r²SCAN with spin–orbit coupling Fermi sheets at 295 K, with their orbits in a magnetic field, in our DFT code (3 atoms): 190 s on 16 vCPUs (AMD EPYC 9755).", "r²SCAN phonons and their Hall coefficient, in our DFT code (3 atoms): 548 s on 32 vCPUs (Intel Xeon).", "PBEsol relaxation of the crystal, with a search for lower electronic states, in our DFT code (3 atoms): 36 s on 32 vCPUs (Intel Xeon).", "PBEsol phonons and their Hall coefficient, in our DFT code (3 atoms): 456 s on 32 vCPUs (AMD EPYC 9755).", "RPBE relaxation of the crystal, with a search for lower electronic states, in our DFT code (3 atoms): 16 s on 32 vCPUs (AMD EPYC).", "RPBE phonons and their Hall coefficient, in our DFT code (3 atoms): 213 s on 32 vCPUs (AMD EPYC)."]}